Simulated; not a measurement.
{"material": "amorphous SiO₂/largely crystalline HfO₂ with an oxide layer of 75% Li and 25% Pr", "family": "dipole layers between amorphous silica and largely crystalline hafnia", "design": {"dopant": "Pr", "codopant": "Li", "share": 75}, "added_cations_1e14_per_cm2": {"Li": 5.44, "Pr": 1.81}, "method": "Learned potentials made this structure. NEP89 quenched the two films, and PET-MAD relaxed them, and then, with every mass set to 25 u, melted the middle of the stack at 5000 K, held it at 3200 K for 4.5 ps, cooled it to 1400 K in 9 ps and then to 100 K, and relaxed it. r²SCAN in our DFT code at 500 eV (PAW, Γ point, dipole correction) then relaxed it for up to 12 steps, towards 0.12 eV/Å. Atoms tagged 0 stayed where the potentials put them, and those tagged 2 moved as one body. The undoped stacks' and crystalline oxides' values were calculated beforehand in our DFT code, with the same PAW files. A threshold shift is the vacuum step of a blank, which is the same stack with a layer of HfO₂, less this stack's. The learned potential is poor for open 4f shells, so it melted La in place of Pr, and only the DFT relaxation tells the two apart. There Pr is trivalent, with its 4f electrons held in the core, so their levels are left out of the gap.", "check_against_measurements": "This method missed its check: for six elements, differences between mean shifts were 0.32 V off, where 0.25 was allowed and predicting no change gives 0.44. That supports a large change's direction, and not its size. The other quantities are unchecked. No measured shift was compared for Li. No measured shift was compared for Pr.", "limits": "There is no silicon channel, gate metal or fixed charge, and the layer was put at the interface by hand. The potentials have no explicit long-range electrostatics. PET-MAD's energies favour large dipoles more than r²SCAN's do, so it probably exaggerates differences between layers. The slab's free faces can set its gap. The melt's height is fixed by an assumed volume for each oxide, which the added thickness mostly repeats.", "note": "This is one small glass. Its step scatters from glass to glass by 0.6 to 1.2 V, depending on the layer, so only the mean of many is a prediction. A state's shares are as our DFT code divides it among the atoms, and another division would give other shares.", "caution": "Some of these results are doubtful; see the notes after them.", "zero_of_the_shifts": "The blank only adds HfO₂ to HfO₂, which should shift nothing, yet its vacuum step lies 0.26 ± 0.05 V from that of the stack with no layer, for an unknown cause. So the zero of these shifts is unsure by about that much, and those from the blank were mostly more negative than the measured ones.", "threshold_shift_of_all_cells_V": {"mean": -0.906, "standard_error": 0.068, "cells": 128, "mean_from_the_stack_with_no_layer": -0.641}, "r2SCAN": {"vacuum_step_hafnia_less_silica_eV": -0.463, "slab_gap_eV": 4.069, "highest_filled_state_shares": {"O": 0.95, "Si": 0.0, "Hf": 0.05, "Li": 0.0, "Pr": 0.0}, "lowest_empty_state_shares": {"O": 0.41, "Si": 0.0, "Hf": 0.58, "Li": 0.0, "Pr": 0.0}, "threshold_shift_V": -1.367, "largest_force_left_eV_per_angstrom": 0.118, "dopants": {"Li": {"effective_coordination_number": 2.49, "oxygen_bond_angstrom": 1.897, "share_of_its_oxygens_on_Si": 0.92, "share_of_its_oxygens_on_Hf": 0.38}, "Pr": {"effective_coordination_number": 6.34, "oxygen_bond_angstrom": 2.444, "share_of_its_oxygens_on_Si": 0.57, "share_of_its_oxygens_on_Hf": 0.79}}, "Si_O_Si_bridges": 39, "oxygens_on_one_Si": 18, "O_O_bonds": 0}, "structure_from_the_learned_potentials": {"cell_angstrom": [10.5, 10.5, 28.0], "elements": "O O Si O O Si O O O O Si Si O Si O O Si Si Si O Si O O O Si Si O O O O Si Si O O O O Si O O O O O Si O Si Si O Si O O O O Si O O O O O O O O Si O Si Si Si O O Si O O O O O Hf O O O O O O Hf Hf Hf Hf O Hf Hf O O O O O O O Hf O Hf O O O O O O Hf O Hf Hf O O Hf O Hf O O O O O Hf Hf Hf O O Hf O O O Hf O O O Hf Hf O O Hf O O O O Hf Hf O O O Li O Li O O Li Pr Li O Li Pr Li O", "tags": "10011100110111100111001010010100011010000001010000110001011001111111010121122121211112211111222221211221122211222122111111112222111221221211222211111111111111", "positions_angstrom": [[9.157, 5.779, 14.358], [4.109, 6.675, 7.501], [1.584, 4.051, 8.025], [9.544, 0.291, 13.844], [7.116, 6.397, 11.246], [1.925, 3.069, 10.698], [2.352, 7.379, 5.748], [8.678, 5.124, 7.642], [5.341, 0.968, 10.205], [8.81, 3.338, 9.713], [1.629, 8.667, 6.469], [8.599, 4.308, 14.893], [2.77, 8.06, 11.708], [2.858, 9.725, 11.762], [8.925, 0.95, 11.015], [1.655, 8.47, 8.095], [7.398, 9.168, 8.558], [3.794, 6.902, 12.234], [8.483, 9.948, 11.446], [1.646, 4.088, 14.473], [3.836, 0.393, 6.326], [2.869, 3.189, 7.557], [2.856, 5.912, 13.152], [0.127, 3.354, 7.86], [2.881, 4.27, 13.452], [7.943, 5.652, 6.278], [7.91, 9.407, 5.458], [1.431, 10.316, 12.303], [6.96, 10.434, 7.638], [4.917, 7.616, 13.134], [5.672, 6.67, 7.921], [6.789, 10.482, 6.017], [5.194, 10.15, 5.776], [2.778, 1.93, 9.981], [6.473, 1.782, 13.205], [5.534, 3.272, 6.683], [0.159, 9.804, 13.208], [0.074, 8.82, 5.981], [6.182, 8.06, 8.617], [6.534, 6.389, 6.59], [7.602, 4.289, 5.405], [2.514, 9.981, 6.074], [3.943, 3.288, 6.327], [3.139, 9.964, 10.161], [9.007, 8.393, 6.184], [6.956, 3.223, 12.66], [3.984, 0.674, 7.932], [2.973, 6.073, 6.495], [8.116, 2.613, 7.308], [3.692, 1.853, 5.573], [0.427, 2.608, 11.134], [1.756, 4.298, 9.635], [9.042, 3.619, 8.156], [3.614, 4.779, 5.673], [7.008, 1.477, 5.372], [6.119, 3.995, 11.462], [8.846, 6.849, 5.631], [2.683, 3.506, 12.043], [7.247, 9.796, 12.459], [8.65, 8.45, 7.782], [5.913, 5.393, 8.889], [3.931, 0.832, 9.56], [9.755, 9.049, 12.006], [9.334, 2.502, 11.003], [4.952, 3.122, 17.747], [5.985, 5.449, 10.629], [0.862, 9.021, 14.494], [8.543, 3.261, 12.196], [7.038, 2.917, 6.142], [8.018, 9.329, 10.011], [1.665, 5.462, 7.247], [4.27, 3.806, 14.078], [0.494, 6.042, 22.621], [9.627, 5.876, 19.032], [2.004, 4.384, 18.463], [8.134, 7.783, 20.612], [5.414, 0.788, 20.808], [3.728, 4.173, 17.557], [8.178, 2.531, 22.567], [5.605, 10.139, 15.077], [0.488, 2.542, 22.626], [1.412, 10.154, 16.175], [3.359, 7.884, 18.0], [0.056, 7.661, 18.461], [5.076, 8.106, 15.136], [0.487, 9.544, 22.628], [6.886, 4.282, 22.194], [6.325, 8.001, 18.865], [9.574, 9.419, 18.948], [6.182, 6.49, 15.328], [8.24, 4.759, 16.418], [9.524, 3.032, 15.0], [8.134, 4.28, 20.609], [8.178, 9.528, 22.573], [5.413, 4.287, 20.804], [1.636, 7.793, 22.199], [0.163, 0.79, 20.81], [5.184, 0.202, 17.498], [2.884, 7.799, 20.612], [1.374, 2.624, 18.022], [7.78, 8.654, 15.048], [8.134, 0.779, 20.614], [5.413, 7.791, 20.806], [8.959, 2.603, 18.724], [7.611, 0.07, 14.567], [0.161, 7.792, 20.812], [4.298, 2.538, 21.093], [6.884, 7.783, 22.197], [6.902, 9.961, 18.527], [4.012, 10.346, 12.662], [1.634, 0.792, 22.202], [8.183, 6.027, 22.567], [9.549, 2.537, 21.096], [7.68, 0.789, 16.44], [5.737, 2.536, 22.621], [2.929, 9.544, 22.572], [0.834, 4.708, 16.79], [10.381, 0.75, 16.873], [8.148, 4.445, 18.45], [8.063, 6.921, 15.959], [0.695, 2.746, 16.104], [7.182, 4.144, 14.035], [5.382, 8.452, 17.115], [8.692, 0.619, 18.149], [2.885, 4.29, 20.608], [2.934, 6.042, 22.562], [2.932, 2.546, 22.57], [9.551, 6.036, 21.095], [1.847, 1.397, 15.188], [3.288, 7.457, 15.913], [4.642, 6.61, 18.915], [9.547, 9.539, 21.099], [6.883, 0.782, 22.199], [4.632, 1.962, 18.834], [5.741, 6.036, 22.618], [4.301, 6.039, 21.09], [7.5, 6.762, 17.915], [0.163, 4.287, 20.81], [6.3, 3.929, 18.128], [4.344, 9.443, 19.01], [1.639, 4.29, 22.197], [4.297, 9.54, 21.097], [5.736, 9.536, 22.625], [2.884, 0.796, 20.615], [3.423, 10.291, 16.544], [3.011, 8.322, 9.229], [4.482, 6.084, 11.005], [5.737, 0.451, 11.865], [9.984, 7.409, 16.594], [1.816, 6.502, 18.404], [8.371, 5.815, 12.489], [1.194, 6.357, 15.249], [6.533, 7.986, 12.124], [1.534, 8.925, 17.79], [5.587, 4.752, 14.975], [4.113, 1.417, 14.413], [10.482, 8.373, 8.803], [5.174, 2.114, 16.465]]}, "structure_after_r2SCAN": {"cell_angstrom": [10.5, 10.5, 28.0], "elements": "O O Si O O Si O O O O Si Si O Si O O Si Si Si O Si O O O Si Si O O O O Si Si O O O O Si O O O O O Si O Si Si O Si O O O O Si O O O O O O O O Si O Si Si Si O O Si O O O O O Hf O O O O O O Hf Hf Hf Hf O Hf Hf O O O O O O O Hf O Hf O O O O O O Hf O Hf Hf O O Hf O Hf O O O O O Hf Hf Hf O O Hf O O O Hf O O O Hf Hf O O Hf O O O O Hf Hf O O O Li O Li O O Li Pr Li O Li Pr Li O", "tags": "10011100110111100111001010010100011010000001010000110001011001111111010121122121211112211111222221211221122211222122111111112222111221221211222211111111111111", "positions_angstrom": [[9.188, 6.09, 14.088], [4.109, 6.675, 7.501], [1.584, 4.051, 8.025], [9.552, 0.604, 13.592], [7.067, 6.527, 11.153], [1.893, 3.112, 10.7], [2.352, 7.379, 5.748], [8.678, 5.124, 7.642], [5.317, 1.2, 10.197], [8.8, 3.417, 9.707], [1.629, 8.667, 6.469], [8.598, 4.651, 14.672], [2.657, 8.176, 11.55], [2.808, 9.834, 11.682], [8.896, 1.021, 10.875], [1.655, 8.47, 8.095], [7.398, 9.168, 8.558], [3.721, 7.052, 12.065], [8.434, 10.062, 11.407], [1.6, 4.37, 14.372], [3.836, 0.393, 6.326], [2.869, 3.189, 7.557], [2.756, 6.089, 12.967], [0.127, 3.354, 7.86], [2.84, 4.484, 13.359], [7.943, 5.652, 6.278], [7.91, 9.407, 5.458], [1.358, 10.47, 12.065], [6.96, 10.434, 7.638], [4.848, 7.8, 12.908], [5.672, 6.67, 7.921], [6.789, 10.482, 6.017], [5.194, 10.15, 5.776], [2.707, 1.958, 9.963], [6.425, 2.003, 13.154], [5.534, 3.272, 6.683], [0.126, 10.025, 13.053], [0.074, 8.82, 5.981], [6.182, 8.06, 8.617], [6.534, 6.389, 6.59], [7.602, 4.289, 5.405], [2.514, 9.981, 6.074], [3.943, 3.288, 6.327], [3.236, 10.04, 10.119], [9.007, 8.393, 6.184], [6.926, 3.428, 12.589], [3.984, 0.674, 7.932], [2.973, 6.073, 6.495], [8.116, 2.613, 7.308], [3.692, 1.853, 5.573], [0.398, 2.682, 11.146], [1.75, 4.335, 9.629], [9.042, 3.619, 8.156], [3.614, 4.779, 5.673], [7.008, 1.477, 5.372], [6.056, 4.118, 11.392], [8.846, 6.849, 5.631], [2.671, 3.544, 12.043], [7.184, 9.978, 12.404], [8.65, 8.45, 7.782], [5.913, 5.393, 8.889], [3.933, 0.941, 9.538], [9.689, 9.148, 11.977], [9.311, 2.567, 10.987], [4.931, 3.525, 17.465], [5.942, 5.551, 10.58], [0.85, 9.297, 14.338], [8.503, 3.329, 12.151], [7.038, 2.917, 6.142], [7.971, 9.341, 10.02], [1.665, 5.462, 7.247], [4.25, 4.107, 13.984], [0.485, 6.439, 22.319], [9.617, 6.282, 18.753], [1.992, 4.707, 18.205], [8.125, 8.18, 20.31], [5.404, 1.185, 20.505], [3.719, 4.596, 17.268], [8.169, 2.929, 22.265], [5.648, 10.512, 14.93], [0.479, 2.939, 22.324], [1.406, 10.506, 15.952], [3.37, 8.249, 17.723], [0.08, 8.043, 18.197], [5.003, 8.516, 14.859], [0.478, 9.942, 22.326], [6.877, 4.68, 21.892], [6.327, 8.369, 18.581], [9.566, 9.795, 18.656], [6.217, 6.966, 14.997], [8.246, 5.161, 16.163], [9.455, 3.331, 14.799], [8.125, 4.678, 20.307], [8.169, 9.925, 22.271], [5.404, 4.685, 20.502], [1.627, 8.19, 21.896], [0.154, 1.187, 20.508], [5.212, 0.57, 17.207], [2.875, 8.196, 20.31], [1.524, 2.908, 17.73], [7.941, 9.136, 15.001], [8.125, 1.177, 20.312], [5.404, 8.188, 20.504], [9.012, 3.009, 18.462], [7.638, 0.493, 14.438], [0.152, 8.19, 20.51], [4.289, 2.936, 20.791], [6.875, 8.18, 21.895], [6.898, 10.316, 18.254], [3.916, 10.396, 12.682], [1.625, 1.19, 21.9], [8.174, 6.424, 22.265], [9.54, 2.934, 20.794], [7.615, 1.274, 16.28], [5.728, 2.933, 22.319], [2.92, 9.941, 22.27], [0.682, 4.985, 16.641], [10.346, 1.1, 16.629], [8.154, 4.835, 18.166], [8.089, 7.314, 15.692], [0.65, 3.048, 15.892], [7.157, 4.455, 13.867], [5.354, 8.784, 16.84], [8.683, 1.014, 17.94], [2.876, 4.688, 20.306], [2.926, 6.44, 22.26], [2.923, 2.943, 22.268], [9.542, 6.434, 20.793], [1.801, 1.708, 14.919], [3.255, 7.815, 15.628], [4.638, 6.978, 18.644], [9.538, 9.937, 20.797], [6.874, 1.18, 21.897], [4.613, 2.414, 18.591], [5.732, 6.434, 22.316], [4.292, 6.437, 20.788], [7.492, 7.136, 17.624], [0.154, 4.685, 20.508], [6.31, 4.306, 17.791], [4.346, 9.829, 18.711], [1.63, 4.687, 21.894], [4.288, 9.937, 20.795], [5.727, 9.933, 22.323], [2.875, 1.194, 20.313], [3.435, 10.633, 16.226], [3.016, 8.379, 9.242], [4.422, 6.207, 10.865], [5.69, 0.581, 11.834], [10.013, 7.753, 16.345], [1.821, 6.852, 18.013], [8.462, 6.144, 12.278], [1.204, 6.652, 15.124], [6.47, 8.142, 11.952], [1.564, 9.323, 17.586], [5.579, 5.176, 14.794], [4.072, 1.707, 14.238], [10.489, 8.438, 8.828], [5.113, 2.476, 16.212]]}, "notes_on_the_results": {"known_limit": "Where our DFT code holds a lanthanide's 4f shell in the core, it uses pslibrary's PAW files with an added f projector. That projector was set by agreement with VASP, so a repeat in VASP isn't wholly independent. "}, "run_times": ["melt and quench of 2 cells with the learned potential PET-MAD, 64 runs (158 atoms): 2,025 to 6,160 s each on 4 vCPUs (AMD EPYC, Intel Xeon).", "r²SCAN relaxation in our DFT code, 128 runs (158 atoms): 114 to 981 s each on 16 vCPUs (AMD EPYC, Intel Xeon).", "HSE06 single point in our DFT code, 4 runs (158 atoms): 711 to 928 s each on 16 vCPUs (Intel Xeon)."]}